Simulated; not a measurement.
{"formula": "LiTl2GaF6", "space_group": "Fm-3m", "property": "spin–orbit splittings at the band edges", "method": {"name": "r²SCAN with spin–orbit coupling", "program": "dft", "known_error": "In our tests on 11 semiconductors with no atom heavier than tellurium, r²SCAN's split-off energies were typically 5% under the measured ones (in Carrier and Wei, arXiv:cond-mat/0403409), while its gaps are usually too narrow, and its spin splittings have had only one test against measurement (Sakano et al., arXiv:1205.3005)."}, "notes": ["The bands, and so the gap, were made self-consistent with spin–orbit coupling, with no atom moved.", "The crystal has an inversion, which with time reversal keeps every level twofold, so no band's spins are split.", "The remaining notes are on the crystal's structure and ground state.", "Without spin–orbit coupling, the gap in r²SCAN of a halide of Tl or Pb is typically about 10% too narrow.", "With spin–orbit coupling a gap in r²SCAN is usually too narrow, so it needn't be nearer the real one than the gap without."], "caution": "The crystal's structure or ground state is in some doubt; see the notes after the results.", "structure": {"cell": {"a": 8.207}, "sites": [["Li", "4a", 0, 0, 0], ["Tl", "8c", 0.25, 0.25, 0.25], ["Ga", "4b", 0.5, 0.5, 0.5], ["F", "24e", 0.2665, 0, 0]], "relaxed_in": "r²SCAN", "starting_structure": "a calculated one from the Materials Project"}, "values": {"r²SCAN_gap_without_the_coupling_eV": 4.73, "r²SCAN_gap_with_the_coupling_eV": 4.51, "valence_top_at": "X", "conduction_bottom_at": "X", "valence_spin_splitting_meV": 0, "valence_spin_splitting_coefficient_α_eV_Å": 0, "conduction_spin_splitting_meV": 0, "conduction_spin_splitting_coefficient_α_eV_Å": 0}, "ground_state": {"method": "r²SCAN", "program": "dft", "energy_above_hull_meV_per_atom": 10, "magnetic_order": "none"}, "notes_on_the_results": {"notes": ["Without the coupling, neither edge is a threefold level that lies clear of the other bands, so no split-off energy is given.", "The remaining notes are on the crystal's structure and ground state.", "The crystal lies 10 meV per atom above another structure of this formula, one from our own calculations in space group R-3m."]}, "run_times": {"this_property": ["r²SCAN+SOC single point with band energies (10 atoms, 4×4×4 k-mesh, with a search for the band edges over many further k-points): 7 s on 16 vCPUs (Intel Xeon)."]}}